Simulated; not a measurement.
{"formula": "Na14Mg2Te9", "space_group": "P-3", "property": "point defect", "of": {"defect": "Li on Mg's site"}, "method": {"name": "HSE06 supercell at one k-point, with the atoms held where r²SCAN+rVV10 left them after a search in PBEsol, and corrected for its size", "program": "VASP 6.6.1, with our DFT code for the band gap and the permittivities, and pydefect 0.10.1 for the correction", "known_error": "Only two deep acceptors' levels were checked, which were 0.06 and 0.13 eV deeper than measured; it binds localised holes less deeply than our study in r²SCAN, by up to 2 eV in the widest gaps."}, "notes": ["Charges from +3 to −1 were calculated, in a supercell of 75 atoms whose images lie 15.1 Å apart. There, at one mean-value k-point, away from Γ, VASP relaxed 16 defect structures with PBEsol, and then, with r²SCAN+rVV10, the best at each charge that the defect held. A relaxation stops, often at its first step in the second functional, once it is predicted to gain under 4 meV more in the first or 8 meV in the second, and that gain is counted. One that runs out of steps may have up to 50 meV left. The size correction (after Kumagai and Oba) uses a static permittivity of 6.5 to 6.7 by axis.", "This Li has no valence electron left to give once the defect's charge is −1, so at +1 the further holes are on the host's atoms. Only the nearest neighbours are listed, so longer bonds may be left out.", "The remaining notes are on the crystal's structure and ground state.", "The gap in r²SCAN+rVV10 is typically 20 to 30% too narrow, by our tests.", "With spin–orbit coupling a gap in r²SCAN+rVV10 is usually too narrow, so it needn't be nearer the real one than the gap without."], "caution": "Some of these results are doubtful; see the notes after them.", "structure": {"cell": {"a": 8.786, "c": 12.303}, "sites": [["Na", "2c", 0, 0, 0.251], ["Na", "6g", 0.0241, 0.3498, 0.0891], ["Na", "6g", 0.0538, 0.682, 0.4078], ["Mg", "2d", "1/3", "2/3", 0.7422], ["Te", "1a", 0, 0, 0], ["Te", "2d", "1/3", "2/3", 0.9715], ["Te", "6g", 0.0465, 0.6938, 0.6629]], "relaxed_in": "r²SCAN+rVV10", "starting_structure": "a calculated one from the Alexandria database"}, "values": {"host_band_gap_eV": 3.03, "stable_charges": null, "transition_levels": [{"charges": "+1/-1", "above_valence_band_eV": null, "below_conduction_band_eV": null}]}, "ground_state": {"method": "r²SCAN+rVV10", "program": "our DFT code", "energy_above_hull_meV_per_atom": 7, "magnetic_order": "none"}, "notes_on_the_results": {"notes": ["VASP then ran HSE06 on four of the defect's structures and on the perfect cell, with the atoms held. Those are the states that were stable in r²SCAN or might become so, and the hybrid hasn't tested any other charge. The valence-band top is the perfect cell's highest level, moved by r²SCAN's step from its k-point to the true top, and the gap of 3.0 eV is HSE06's by our DFT code. These values leave out spin–orbit coupling, which narrows the ground state's gap by 0.23 eV.", "As the Fermi level rises through the gap, the defect's charge seems to go from +1 to −1. (+1/−1) isn't settled: at a charge of 0, the study in r²SCAN, with self-interaction taken out, traps its hole, and the hybrid binds it less than that study does, and by under 0.6 eV if at all, on a structure from that study. Whatever that state's energy, the charges +1 and −1 cross 0.63 eV above the valence-band top and 2.39 eV below the conduction-band bottom, so the acceptor level is at least that deep. The charge of +1 may not be stable at all, since the state at a charge of 0 may lie lower.", "Counting from the valence-band top, the study from r²SCAN+rVV10's energies, in the same gap, has (0/−1) at 1.09 eV. That study's energy at a charge of 0 isn't plain r²SCAN's, whose self-interaction tends to spread a carrier. The trapped hole's energy is taken from its orbital, as calculated in the same structure without that carrier.", "At a charge of −1, it has 4 Te at 2.86 to 2.89 Å, where Mg had 4 Te at 2.82 Å. At a charge of +1, it has 4 Te at 2.66 to 2.83 Å and 1 Na at 3.18 Å, where Mg had 4 Te at 2.82 Å, and lies 0.7 Å off the site, and 2 Te atoms have moved 0.8 to 1.0 Å off their sites, and two Te have formed a bond of 2.87 Å.", "With self-interaction taken out, the study in r²SCAN traps a hole 1.09 eV from the valence-band top, at a charge of 0. Methods can differ by half an eV or more on such a carrier, even on one structure.", "These further numbers aren't settled. A state at a charge of 0 isn't counted, since a carrier is bound less than in r²SCAN with its self-interaction taken out. If it is counted, then by HSE06's own states, at +1, 0 and −1, the metastable (0/−1) lies 0.53 eV above the valence-band top.", "No starting structure put a second hole into the first one's distortion, so a state with two may lie lower than any here, which would deepen its level or add one.", "HSE06 often makes so wide a gap too narrow, by a few tenths of an eV or, in the widest, by over 2 eV, so levels may lie further from one edge or both than is given, and one just inside the true gap may be missed.", "The remaining notes are on the crystal's structure and ground state.", "The ground state's band edges weren't searched for again with spin–orbit coupling, so its gap with that may be too wide."]}, "run_times": {"this_property": ["Our DFT code, r²SCAN single point (25 atoms, 18 k-points): 22 s on 4 vCPUs (Intel Xeon).", "Our DFT code, r²SCAN single point (25 atoms, 48 k-points): 14 s on 16 vCPUs (Intel Xeon).", "Our DFT code, r²SCAN single point with band energies, 3 runs (25 atoms): from 15 s (24 k-points, bands at 4 k-points) to 28 s (18 k-points, bands at 37 k-points) on 16 vCPUs (Intel Xeon), summing to 67 s.", "Our DFT code, HSE06 single point with band energies (25 atoms, 18 k-points, bands at 2 k-points): 3.5 min on 32 vCPUs (Intel Xeon).", "Our DFT code, r²SCAN DFPT Γ-point phonons, permittivity and Born charges with their ground state (25 atoms, 18 k-points, further k-points of its own for the field's response): 3.1 min on 16 vCPUs (Intel Xeon).", "pydefect, finite-size charge corrections, 25 runs: 2 to 4 s each on 4 vCPUs, summing to 57 s.", "Its runs, timed or not, include those on the perfect crystal, and the semilocal search for the defect's structures."]}}